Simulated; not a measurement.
{"material": "amorphous Zn₀.₆Dy₀.₄O₀.₈₇N₀.₂₂ on Ge", "family": "amorphous insulators on silicon, germanium and other cubic channels", "design": {"channel": "Ge", "host": "Zn", "guest": "Dy", "share": 0.4, "nitrogen": 0.2}, "what": "one cell of amorphous Zn₀.₆Dy₀.₄O₀.₈₇N₀.₂₂", "formula": "Dy22Zn33N12O48", "method": "Quenched from the melt with the learned potential PET-MAD, which also gave the vibrations, and relaxed with its cell in r²SCAN (our DFT code). The gap with vibrations is from one snapshot, so its difference from the gap at rest is noisy. A gap is at Γ. It passes over one filled level for every 20 anions, and up to as many empty ones that are spread over fewer than ten atoms. The optical permittivity is from r²SCAN in VASP.", "check_against_measurements": {"summary": "This method failed its check, against internal photoemission from one group on 12 channels and photoemission from seven groups on silicon. Between channels, a change in the insulator's conduction edge over the channel's valence edge was 0.68 eV off (root mean square), where 0.5 was allowed and predicting no change gives 0.70. A change of insulator was 0.69 eV off for electrons, against 0.64, and 0.87 for holes, against 0.92. Without silica, both were about twice as far off as predicting no change. Against internal photoemission, the conduction edges of insulators other than silica lay 0.5 eV too low on silicon, on average, and 0.5 eV too high on germanium. Barriers for holes were 0.7 eV too high on average, and Al₂O₃'s and HfO₂'s on silicon 0.9 to 2.3 eV too high. Nine of the alloy channels weren't compared, SiGe among them. The channel's gap, which the barrier for electrons subtracts, is unchecked, as are the density, the permittivity and the bonds.", "properties": {}}, "known_limit": "Where our DFT code holds a lanthanide's 4f shell in the core, it uses pslibrary's PAW files with an added f projector. That projector was set by agreement with VASP, so a repeat in VASP isn't wholly independent.", "caveats": ["The learned potential treated Dy as Y. DFT has Dy with its 4f shell in the core, so the edges leave out any 4f levels.", "By our own rule, a cell is partly crystallised if its cations' strongest Bragg peak is over half a perfect crystal's. Glassy ones have 0.15 to 0.4 of it, and some lie between.", "The hybrid's gaps of these glasses can miss those of real films by about 2 eV either way. Silica's is 9.9 eV against a measured 8.9 (Afanas'ev and Stesmans, 2000)."], "quench_ps": 15.3, "partly_crystallised": false, "density_g_cm3": 7.069, "optical_permittivity_zz": 4.555, "gap_ev": {"r2scan": 1.785, "hse06": 2.679, "dielectric_dependent_pbe0": 3.156, "dielectric_dependent_pbe0_with_vibrations": 3.103}, "cations": {"Dy": {"anions_around": 5.909, "median_bond_angstrom": 2.295}, "Zn": {"anions_around": 3.606, "median_bond_angstrom": 1.979}}, "largest_force_left_ev_angstrom": 0.041, "structure_from_learned_potential": {"lattice_angstrom": [[11.65, 0.0, 0.0], [0.0, 11.65, 0.0], [0.0, 0.0, 11.65]], "sites_fractional": [["N", 0.8012, 0.6757, 0.3865], ["Dy", 0.2134, 0.1877, 0.5207], ["N", 0.6204, 0.9855, 0.912], ["O", 0.9668, 0.5814, 0.6556], ["Dy", 0.081, 0.4301, 0.6757], ["O", 0.8394, 0.0214, 0.7434], ["Zn", 0.3028, 0.2799, 0.2465], ["Zn", 0.0644, 0.4877, 0.256], ["Zn", 0.1935, 0.4804, 0.4344], ["Zn", 0.8015, 0.9872, 0.9112], ["O", 0.0255, 0.104, 0.5536], ["Dy", 0.8615, 0.1974, 0.0906], ["O", 0.7848, 0.1791, 0.5235], ["Zn", 0.7077, 0.9847, 0.1557], ["O", 0.8581, 0.0012, 0.0745], ["Zn", 0.1336, 0.3729, 0.9634], ["Dy", 0.7304, 0.8639, 0.6964], ["Zn", 0.9243, 0.4416, 0.0612], ["N", 0.399, 0.0512, 0.6952], ["Zn", 0.9212, 0.7325, 0.9897], ["N", 0.0319, 0.2967, 0.0592], ["O", 0.39, 0.2856, 0.5281], ["Zn", 0.2594, 0.087, 0.7674], ["Zn", 0.3827, 0.2562, 0.0317], ["O", 0.9688, 0.311, 0.7705], ["Zn", 0.0178, 0.7946, 0.7353], ["Zn", 0.8437, 0.3294, 0.8706], ["O", 0.6136, 0.2351, 0.7076], ["Zn", 0.5087, 0.9875, 0.7942], ["O", 0.8005, 0.7961, 0.8732], ["Zn", 0.3529, 0.4114, 0.6309], ["Zn", 0.3893, 0.7155, 0.3986], ["N", 0.0467, 0.8629, 0.3916], ["O", 0.6108, 0.288, 0.3999], ["O", 0.4393, 0.3634, 0.2155], ["O", 0.1362, 0.9543, 0.1667], ["O", 0.1269, 0.0389, 0.8484], ["Dy", 0.5941, 0.6629, 0.2364], ["Zn", 0.7312, 0.5374, 0.01], ["N", 0.5843, 0.8767, 0.1363], ["Zn", 0.1886, 0.8673, 0.4946], ["Dy", 0.9545, 0.9608, 0.2414], ["Zn", 0.866, 0.6654, 0.2194], ["O", 0.1278, 0.7718, 0.6175], ["Dy", 0.6203, 0.3264, 0.1683], ["Dy", 0.605, 0.3863, 0.853], ["Zn", 0.0887, 0.2329, 0.1973], ["O", 0.0938, 0.3393, 0.4965], ["O", 0.7562, 0.4163, 0.743], ["Zn", 0.978, 0.9516, 0.5176], ["O", 0.3274, 0.8266, 0.2671], ["Dy", 0.4842, 0.423, 0.3999], ["O", 0.5355, 0.8084, 0.7774], ["O", 0.271, 0.01, 0.4693], ["Zn", 0.3607, 0.777, 0.0987], ["Dy", 0.7055, 0.3518, 0.5682], ["O", 0.2173, 0.6679, 0.0862], ["O", 0.9016, 0.57, 0.9456], ["O", 0.1842, 0.2242, 0.7016], ["O", 0.2163, 0.4326, 0.269], ["Dy", 0.2838, 0.023, 0.2722], ["Dy", 0.6587, 0.1091, 0.3912], ["O", 0.7324, 0.6749, 0.1052], ["Dy", 0.1548, 0.9208, 0.9833], ["Dy", 0.63, 0.7634, 0.9652], ["N", 0.2462, 0.5174, 0.5821], ["N", 0.7596, 0.3714, 0.0236], ["O", 0.5806, 0.5069, 0.5434], ["O", 0.3462, 0.782, 0.5369], ["Zn", 0.2581, 0.6698, 0.6472], ["O", 0.4228, 0.5846, 0.3143], ["Zn", 0.5103, 0.9, 0.2766], ["O", 0.9023, 0.8337, 0.6139], ["Zn", 0.4669, 0.1946, 0.6478], ["Dy", 0.5257, 0.6231, 0.7206], ["N", 0.9159, 0.5041, 0.2127], ["Zn", 0.7214, 0.1112, 0.6661], ["Zn", 0.6361, 0.1453, 0.9399], ["O", 0.3324, 0.1452, 0.1352], ["O", 0.6951, 0.157, 0.1949], ["Dy", 0.0026, 0.1353, 0.743], ["O", 0.7003, 0.6833, 0.6509], ["Dy", 0.98, 0.6895, 0.4974], ["Dy", 0.8187, 0.5907, 0.7749], ["O", 0.6418, 0.4844, 0.2739], ["Dy", 0.4448, 0.9437, 0.5339], ["N", 0.3239, 0.6563, 0.8045], ["Dy", 0.3423, 0.526, 0.1455], ["O", 0.1889, 0.1865, 0.3216], ["O", 0.6334, 0.9861, 0.5757], ["O", 0.9686, 0.7798, 0.1479], ["O", 0.106, 0.6178, 0.3681], ["Zn", 0.3776, 0.7958, 0.8587], ["O", 0.4508, 0.4328, 0.7591], ["O", 0.8485, 0.4036, 0.4654], ["Zn", 0.3284, 0.4945, 0.8573], ["O", 0.95, 0.1558, 0.2658], ["O", 0.0635, 0.7757, 0.8921], ["O", 0.7769, 0.9664, 0.3264], ["N", 0.3453, 0.8989, 0.9801], ["Zn", 0.7343, 0.8254, 0.3891], ["O", 0.1528, 0.4849, 0.8486], ["N", 0.6309, 0.5819, 0.8747], ["Dy", 0.1373, 0.7575, 0.2451], ["O", 0.4752, 0.6538, 0.0884], ["O", 0.3101, 0.4005, 0.9989], ["Dy", 0.9432, 0.2423, 0.4382], ["O", 0.5403, 0.2667, 0.9912], ["Zn", 0.8024, 0.4797, 0.3294], ["O", 0.8016, 0.1682, 0.9133], ["Zn", 0.4897, 0.9651, 0.0278], ["O", 0.5614, 0.786, 0.3936], ["Zn", 0.1775, 0.6483, 0.9067], ["Zn", 0.6931, 0.6202, 0.4976], ["O", 0.4803, 0.0327, 0.365]]}, "structure_after_r2scan": {"lattice_angstrom": [[11.727, -0.024, -0.033], [-0.024, 11.788, 0.091], [-0.033, 0.091, 11.334]], "sites_fractional": [["N", 0.8032, 0.6728, 0.3836], ["Dy", 0.2121, 0.1885, 0.5234], ["N", 0.6209, 0.9929, 0.9115], ["O", 0.9697, 0.596, 0.6635], ["Dy", 0.0814, 0.4365, 0.6747], ["O", 0.8311, 0.0109, 0.7443], ["Zn", 0.3021, 0.2812, 0.2441], ["Zn", 0.0678, 0.4878, 0.2541], ["Zn", 0.2014, 0.4845, 0.4323], ["Zn", 0.7939, 0.972, 0.9139], ["O", 0.0291, 0.1044, 0.5703], ["Dy", 0.8591, 0.1966, 0.0868], ["O", 0.7844, 0.1765, 0.5287], ["Zn", 0.7053, 0.9857, 0.1557], ["O", 0.8557, 0.003, 0.0711], ["Zn", 0.1379, 0.3725, 0.9664], ["Dy", 0.7252, 0.8608, 0.6898], ["Zn", 0.9247, 0.4387, 0.0599], ["N", 0.3919, 0.0588, 0.7001], ["Zn", 0.9231, 0.7317, 0.9864], ["N", 0.0294, 0.296, 0.0567], ["O", 0.3898, 0.2825, 0.5214], ["Zn", 0.2613, 0.1161, 0.7785], ["Zn", 0.3896, 0.2581, 0.0292], ["O", 0.9677, 0.3106, 0.7542], ["Zn", 0.0137, 0.7647, 0.7312], ["Zn", 0.8472, 0.3376, 0.8643], ["O", 0.6142, 0.232, 0.718], ["Zn", 0.5041, 0.988, 0.7961], ["O", 0.7943, 0.7932, 0.8728], ["Zn", 0.3316, 0.3863, 0.6468], ["Zn", 0.3925, 0.7122, 0.4007], ["N", 0.0468, 0.8654, 0.3928], ["O", 0.6101, 0.2828, 0.3971], ["O", 0.4401, 0.3636, 0.214], ["O", 0.1368, 0.9556, 0.1624], ["O", 0.1264, 0.0622, 0.8532], ["Dy", 0.5938, 0.6581, 0.2387], ["Zn", 0.7313, 0.5344, 0.0138], ["N", 0.5866, 0.8734, 0.1383], ["Zn", 0.1899, 0.868, 0.4953], ["Dy", 0.9548, 0.9611, 0.2406], ["Zn", 0.8671, 0.6647, 0.2151], ["O", 0.1302, 0.7692, 0.616], ["Dy", 0.6203, 0.32, 0.1743], ["Dy", 0.6031, 0.3909, 0.8541], ["Zn", 0.0874, 0.2305, 0.1977], ["O", 0.0945, 0.3361, 0.4969], ["O", 0.7547, 0.421, 0.7413], ["Zn", 0.9829, 0.9519, 0.5266], ["O", 0.3283, 0.827, 0.2686], ["Dy", 0.4814, 0.4178, 0.4048], ["O", 0.5343, 0.8097, 0.7741], ["O", 0.2686, 0.0114, 0.4702], ["Zn", 0.3616, 0.7784, 0.098], ["Dy", 0.7057, 0.3478, 0.567], ["O", 0.2195, 0.6668, 0.0884], ["O", 0.8974, 0.572, 0.9446], ["O", 0.2194, 0.2636, 0.707], ["O", 0.2187, 0.4337, 0.267], ["Dy", 0.2858, 0.0238, 0.2701], ["Dy", 0.6574, 0.1033, 0.3943], ["O", 0.7307, 0.6721, 0.1049], ["Dy", 0.1581, 0.9265, 0.9747], ["Dy", 0.6242, 0.7592, 0.9659], ["N", 0.2511, 0.514, 0.5845], ["N", 0.7603, 0.3687, 0.0237], ["O", 0.5851, 0.5012, 0.5424], ["O", 0.3508, 0.7815, 0.5401], ["Zn", 0.2583, 0.6659, 0.644], ["O", 0.4237, 0.5817, 0.3158], ["Zn", 0.5089, 0.8931, 0.2813], ["O", 0.8985, 0.8301, 0.611], ["Zn", 0.4672, 0.1973, 0.6489], ["Dy", 0.5176, 0.6224, 0.7161], ["N", 0.9197, 0.5065, 0.212], ["Zn", 0.7153, 0.1061, 0.6693], ["Zn", 0.6465, 0.1534, 0.9125], ["O", 0.3362, 0.1471, 0.1344], ["O", 0.6983, 0.1537, 0.1991], ["Dy", 0.9764, 0.1313, 0.7612], ["O", 0.692, 0.6839, 0.647], ["Dy", 0.9796, 0.6936, 0.4897], ["Dy", 0.81, 0.5941, 0.773], ["O", 0.6434, 0.4811, 0.2731], ["Dy", 0.437, 0.947, 0.541], ["N", 0.325, 0.657, 0.8066], ["Dy", 0.3443, 0.527, 0.143], ["O", 0.1915, 0.1851, 0.3215], ["O", 0.626, 0.9896, 0.5767], ["O", 0.968, 0.7829, 0.1469], ["O", 0.1088, 0.6207, 0.3657], ["Zn", 0.3761, 0.7982, 0.8548], ["O", 0.4487, 0.4344, 0.7588], ["O", 0.8501, 0.3988, 0.4672], ["Zn", 0.3246, 0.4954, 0.8538], ["O", 0.9506, 0.1536, 0.2684], ["O", 0.0653, 0.7785, 0.8924], ["O", 0.7786, 0.9646, 0.3297], ["N", 0.3468, 0.9025, 0.9781], ["Zn", 0.7394, 0.8209, 0.384], ["O", 0.1494, 0.4908, 0.8516], ["N", 0.6266, 0.581, 0.8746], ["Dy", 0.1377, 0.761, 0.2408], ["O", 0.4757, 0.6578, 0.0857], ["O", 0.3098, 0.3987, 0.9989], ["Dy", 0.9439, 0.2397, 0.445], ["O", 0.5461, 0.2622, 0.9895], ["Zn", 0.8039, 0.481, 0.3287], ["O", 0.8181, 0.1724, 0.8972], ["Zn", 0.4933, 0.9676, 0.0289], ["O", 0.5679, 0.7754, 0.397], ["Zn", 0.1791, 0.6512, 0.9092], ["Zn", 0.6895, 0.6193, 0.4931], ["O", 0.4794, 0.0277, 0.366]]}, "run_times": ["r²SCAN and HSE06 on the channel's crystal in our DFT code (8 atoms): 44 s on 16 vCPUs (Intel Xeon).", "melt, quench and vibrations of the glass with PET-MAD, 6 runs (115 atoms): 954 to 3,146 s each on 4 vCPUs (AMD EPYC, Intel Xeon).", "r²SCAN relaxation of the glass in our DFT code, 6 runs (115 atoms): 404 to 1,862 s each on 16 vCPUs (Intel Xeon).", "levels of the glass in our DFT code, once with HSE06 and twice with dielectric-dependent PBE0, 6 runs (115 atoms): 347 to 795 s each on 16 vCPUs (AMD EPYC, Intel Xeon).", "melt and quench of the insulator on the channel with PET-MAD, 10 runs (249 atoms): 669 to 1,585 s each on 16 vCPUs (AMD EPYC, Intel Xeon).", "r²SCAN relaxation of the stack in our DFT code, 10 runs (249 atoms): 342 to 769 s each on 16 vCPUs (AMD EPYC, Intel Xeon)."]}